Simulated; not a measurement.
{"series": "Ions by the loss of H from M(EtCp)H, in the gas", "what_changes": "the central atom, M", "about": "These values are gathered from the members' own records, and the series may have further members that aren't given here. A pair of members is compared in the methods that have both. The methods disagree on it if two put it in opposite orders, each by more than any stated margin, and it's otherwise too close to tell if one is within that margin. Signs are counted likewise. A percentage is null where the mean size is within the margin. Agreement between methods doesn't show that they're right.", "quantities": [{"quantity": "the threshold at 0 K of dissociative attachment, with the electron on what is lost, in eV", "methods_and_checks": ["A threshold is the least energy that an electron has to bring for the parts at rest, with no barrier or resonance calculated, and a negative one means that the step gives out energy. Single points in PySCF, in a triple-zeta basis with diffuse functions (quadruple zeta for CCSD(T)), on ωB97X-D3(BJ) structures, with a shared spin–orbit shift and, unless the value is vertical, zero-point energy. A member may never have been made. Each ion has the lowest form that any start reached. Other isomers weren't searched for, and may lie lower. Thresholds of attachment aren't checked against measurements."], "members": [{"member": "e⁻ + Co(EtCp)H → Co(EtCp) + H⁻", "ωB97M-V": 2.26, "PBE0-D3(BJ)": 2.42, "r²SCAN-D4": 2.39, "B2GP-PLYP-D3(BJ)": 2.15, "CCSD(T)": 2.26}, {"member": "e⁻ + Ni(EtCp)H → Ni(EtCp) + H⁻", "ωB97M-V": 2.06, "PBE0-D3(BJ)": 2.3, "r²SCAN-D4": 2.52, "B2GP-PLYP-D3(BJ)": 1.74, "CCSD(T)": 2.1}], "agreement": {"margin": 0.05, "all methods": {"on_each_member's_sign": {"agree": 2, "disagree": 0}, "on_each_pair's_order": {"agree": 0, "disagree": 1}}, "PBE0-D3(BJ) against ωB97M-V": {"on_each_member's_sign": {"agree": 2, "disagree": 0}, "on_each_pair's_order": {"agree": 1, "disagree": 0}, "mean_difference": 0.2, "mean_absolute_difference_as_percent_of_the_mean_size": 9.3, "mean_absolute_difference_in_changes_between_members_as_percent_of_their_mean_size": 40.0}, "r²SCAN-D4 against ωB97M-V": {"on_each_member's_sign": {"agree": 2, "disagree": 0}, "on_each_pair's_order": {"agree": 0, "disagree": 1}, "mean_difference": 0.295, "mean_absolute_difference_as_percent_of_the_mean_size": 13.7, "mean_absolute_difference_in_changes_between_members_as_percent_of_their_mean_size": 165.0}, "B2GP-PLYP-D3(BJ) against ωB97M-V": {"on_each_member's_sign": {"agree": 2, "disagree": 0}, "on_each_pair's_order": {"agree": 1, "disagree": 0}, "mean_difference": -0.215, "mean_absolute_difference_as_percent_of_the_mean_size": 10.0, "mean_absolute_difference_in_changes_between_members_as_percent_of_their_mean_size": 105.0}, "CCSD(T) against ωB97M-V": {"on_each_member's_sign": {"agree": 2, "disagree": 0}, "on_each_pair's_order": {"agree": 1, "disagree": 0}, "mean_difference": 0.02, "mean_absolute_difference_as_percent_of_the_mean_size": 0.9, "mean_absolute_difference_in_changes_between_members_as_percent_of_their_mean_size": 20.0}}}, {"quantity": "the threshold at 0 K of dissociative ionisation, in eV", "methods_and_checks": ["A threshold is the least energy that an electron has to bring for the parts at rest, with no barrier or resonance calculated, and a negative one means that the step gives out energy. Single points in PySCF, in a triple-zeta basis with diffuse functions (quadruple zeta for CCSD(T)), on ωB97X-D3(BJ) structures, with a shared spin–orbit shift and, unless the value is vertical, zero-point energy. A member may never have been made. Each ion has the lowest form that any start reached. Other isomers weren't searched for, and may lie lower. The check that follows covers only the members that are marked as within it. On 16 measured thresholds of dissociative ionisation (of halomethanes, three hydrides and three carbonyls), ωB97M-V is off by a mean of 0.25 eV (2.1%), which passes the limit of 3% that was set beforehand, as do its trends."], "members": [{"member": "e⁻ + Co(EtCp)H → Co(EtCp)⁺ + H + 2 e⁻", "ωB97M-V": 9.53, "PBE0-D3(BJ)": 9.4, "r²SCAN-D4": 9.51, "B2GP-PLYP-D3(BJ)": 9.51, "CCSD(T)": 9.58}, {"member": "e⁻ + Ni(EtCp)H → Ni(EtCp)⁺ + H + 2 e⁻", "note": "The methods disagree on the spin of Ni(EtCp)⁺: the singlet is lower in B2GP-PLYP-D3(BJ), by up to 0.13 eV. The relaxed Ni(EtCp)⁺ is taken as the triplet in every method. ", "ωB97M-V": 9.5, "PBE0-D3(BJ)": 9.38, "r²SCAN-D4": 9.53, "B2GP-PLYP-D3(BJ)": 9.44, "CCSD(T)": 9.52}], "agreement": {"margin": 0.05, "all methods": {"on_each_member's_sign": {"agree": 2, "disagree": 0}, "on_each_pair's_order": {"agree": 0, "disagree": 0, "too_close_to_tell": 1}}, "PBE0-D3(BJ) against ωB97M-V": {"on_each_member's_sign": {"agree": 2, "disagree": 0}, "on_each_pair's_order": {"agree": 0, "disagree": 0, "too_close_to_tell": 1}, "mean_difference": -0.125, "mean_absolute_difference_as_percent_of_the_mean_size": 1.3, "mean_absolute_difference_in_changes_between_members_as_percent_of_their_mean_size": null}, "r²SCAN-D4 against ωB97M-V": {"on_each_member's_sign": {"agree": 2, "disagree": 0}, "on_each_pair's_order": {"agree": 0, "disagree": 0, "too_close_to_tell": 1}, "mean_difference": 0.005, "mean_absolute_difference_as_percent_of_the_mean_size": 0.3, "mean_absolute_difference_in_changes_between_members_as_percent_of_their_mean_size": null}, "B2GP-PLYP-D3(BJ) against ωB97M-V": {"on_each_member's_sign": {"agree": 2, "disagree": 0}, "on_each_pair's_order": {"agree": 0, "disagree": 0, "too_close_to_tell": 1}, "mean_difference": -0.04, "mean_absolute_difference_as_percent_of_the_mean_size": 0.4, "mean_absolute_difference_in_changes_between_members_as_percent_of_their_mean_size": null}, "CCSD(T) against ωB97M-V": {"on_each_member's_sign": {"agree": 2, "disagree": 0}, "on_each_pair's_order": {"agree": 0, "disagree": 0, "too_close_to_tell": 1}, "mean_difference": 0.035, "mean_absolute_difference_as_percent_of_the_mean_size": 0.4, "mean_absolute_difference_in_changes_between_members_as_percent_of_their_mean_size": null}}}, {"quantity": "the threshold at 0 K of dissociative attachment, with the electron on what remains, in eV", "methods_and_checks": ["A threshold is the least energy that an electron has to bring for the parts at rest, with no barrier or resonance calculated, and a negative one means that the step gives out energy. Single points in PySCF, in a triple-zeta basis with diffuse functions (quadruple zeta for CCSD(T)), on ωB97X-D3(BJ) structures, with a shared spin–orbit shift and, unless the value is vertical, zero-point energy. A member may never have been made. Each ion has the lowest form that any start reached. Other isomers weren't searched for, and may lie lower. Thresholds of attachment aren't checked against measurements."], "members": [{"member": "e⁻ + Co(EtCp)H → Co(EtCp)⁻ + H", "ωB97M-V": 2.37, "PBE0-D3(BJ)": 2.2, "r²SCAN-D4": 2.07, "B2GP-PLYP-D3(BJ)": 1.88, "CCSD(T)": 2.15}, {"member": "e⁻ + Ni(EtCp)H → Ni(EtCp)⁻ + H", "note": "The singlet of Ni(EtCp)⁻ lies too close to its triplet to be sure of its spin.", "ωB97M-V": 2.24, "PBE0-D3(BJ)": 2.15, "r²SCAN-D4": 2.33, "B2GP-PLYP-D3(BJ)": 1.57, "CCSD(T)": 2.13}], "agreement": {"margin": 0.05, "all methods": {"on_each_member's_sign": {"agree": 2, "disagree": 0}, "on_each_pair's_order": {"agree": 0, "disagree": 1}}, "PBE0-D3(BJ) against ωB97M-V": {"on_each_member's_sign": {"agree": 2, "disagree": 0}, "on_each_pair's_order": {"agree": 0, "disagree": 0, "too_close_to_tell": 1}, "mean_difference": -0.13, "mean_absolute_difference_as_percent_of_the_mean_size": 5.6, "mean_absolute_difference_in_changes_between_members_as_percent_of_their_mean_size": 61.5}, "r²SCAN-D4 against ωB97M-V": {"on_each_member's_sign": {"agree": 2, "disagree": 0}, "on_each_pair's_order": {"agree": 0, "disagree": 1}, "mean_difference": -0.105, "mean_absolute_difference_as_percent_of_the_mean_size": 8.5, "mean_absolute_difference_in_changes_between_members_as_percent_of_their_mean_size": 300.0}, "B2GP-PLYP-D3(BJ) against ωB97M-V": {"on_each_member's_sign": {"agree": 2, "disagree": 0}, "on_each_pair's_order": {"agree": 1, "disagree": 0}, "mean_difference": -0.58, "mean_absolute_difference_as_percent_of_the_mean_size": 25.2, "mean_absolute_difference_in_changes_between_members_as_percent_of_their_mean_size": 138.5}, "CCSD(T) against ωB97M-V": {"on_each_member's_sign": {"agree": 2, "disagree": 0}, "on_each_pair's_order": {"agree": 0, "disagree": 0, "too_close_to_tell": 1}, "mean_difference": -0.165, "mean_absolute_difference_as_percent_of_the_mean_size": 7.2, "mean_absolute_difference_in_changes_between_members_as_percent_of_their_mean_size": 84.6}}}]}